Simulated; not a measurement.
{"formula": "La5Fe2Ag", "space_group": "I4/mcm", "property": "magnetic ground state among collinear orders", "method": {"name": "r²SCAN", "program": "dft", "known_error": "On metals of V to Ni other than oxides and halides in our tests, it told rightly whether a magnet has a net moment or is an antiferromagnet in 82 of 96, made strong magnets' net moments 14% too large on average, and gave moments to 13 of 22 that have no magnetic order. Its competing phases and elements may have used any of our builds. Put on one zero, their energies agreed within 0.13 meV per atom in nine of ten, but about one magnetic run in fifty ended in another state."}, "notes": ["The moments are spins alone, and a site's is that within a sphere whose radius is about 0.4 of its atom's shortest bond.", "A label such as La2 counts that element's sites, in the structure's order.", "r²SCAN puts the magnetic metals Cr, Fe and Co too low in energy beside many of their compounds, so one that has been made can seem unstable, most of all where that element is among its competing phases.", "Plain r²SCAN's moments in the antiferromagnetic metals that we tested were about right where the measured ones are large, but 1 to 2 μB too high where those are about 2 μB or less. Plain r²SCAN also gives moments, small or large, to many metals that have no magnetic order."], "caution": "Some of these results are doubtful; see the notes after them.", "structure": {"cell": {"a": 8.072, "c": 14.127}, "sites": [["La", "4c", 0, 0, 0], ["La", "16l", 0.1701, 0.6701, 0.1374], ["Fe", "8h", 0.3925, 0.8925, 0], ["Ag", "4a", 0, 0, 0.25]], "relaxed_in": "r²SCAN", "starting_structure": "a guess, made by putting other elements into a known structure and scaling its cell"}, "values": {"magnetic_order": "antiferromagnetic", "kind_of_order_is_decided_in_this_method": true, "net_moment_μB_per_formula_unit": 0.0, "site_moments_μB": {"La2": [0.37, -0.37, 0.11, -0.11], "Fe": [2.6, -2.6]}, "list_of_orders": [{"order": "the ground state's order (spins opposed in none of the Fe–Fe pairs at 2.38 Å, half at 4.64 Å and none at 7.32 Å)", "energy_meV_per_magnetic_atom": -52}, {"order": "spins opposed in none of the Fe–Fe pairs at 2.38 Å, half at 4.64 Å and all at 7.32 Å", "energy_meV_per_magnetic_atom": -36}, {"order": "spins opposed in none of the Fe–Fe pairs at 2.38 Å, all at 4.64 Å and none at 7.32 Å", "energy_meV_per_magnetic_atom": -16.5}, {"order": "spins opposed in none of the Fe–Fe pairs at 2.38 Å, all at 4.64 Å and all at 7.32 Å", "energy_meV_per_magnetic_atom": -9.9}, {"order": "parallel spins on Fe", "energy_meV_per_magnetic_atom": 0}, {"order": "spins opposed in all of the Fe–Fe pairs at 2.38 Å, half at 4.64 Å and half at 7.32 Å", "energy_meV_per_magnetic_atom": 264}]}, "ground_state": {"method": "r²SCAN", "program": "dft", "energy_above_hull_meV_per_atom": 123}, "notes_on_the_results": {"notes": ["By their coarse meshes of k-points, the list's energies can be several meV off.", "Spins are parallel out to 2.45 Å, and opposed in half of the Fe–Fe pairs at 4.65 Å and in all at 6.57 Å. The spins form (110) layers 1.2 to 3.3 Å apart, three up and three down.", "This is the lowest state found from 11 collinear starts. The list's distances and energies, per Fe, are from rougher runs with fewer k-points, on the structure relaxed from parallel spins. With the two compared states relaxed and with the full k-points, this state lies 59 meV per Fe below the state whose large Fe spins are parallel. The list leaves out further states, from +29 up.", "In its magnetic order, a distortion shifts atoms by up to 0.01 Å, which is averaged out in the structure that is given."]}}